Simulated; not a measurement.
{"formula": "Cs2Ni3RhF12", "space_group": "R-3m", "property": "relaxed structure and formation energy", "method": {"name": "r²SCAN+U (U = 2.4 eV on Ni)", "program": "dft", "known_error": "On oxides and halides with a U in our tests, it missed measured formation enthalpies by 0.03 eV per atom and volumes by 1% on average. Its competing phases and elements may have used any of our builds. Put on one zero, their energies agreed within 0.13 meV per atom in nine of ten, but about one magnetic run in fifty ended in another state."}, "notes": ["A learned potential took the relaxation's first steps, and DFT finished it. No distortion of lower symmetry was looked for, except any that an order of spins or orbitals brings, so the crystal may be unstable against one.", "The hull is built from a list of measured and predicted phases of these elements, in the same method. Most of those were relaxed by a learned potential and then loosely by DFT, which in a few left the potential's cell as it was.", "The energies of the metals with a U, and of O₂, F₂ and Cl₂, each have a shift that is fitted to measured formation enthalpies.", "In our tests on fluorides of Cr and Co, the method favoured the metal's higher valence by about 0.2 eV per metal atom, which bears on the energy above the hull.", "The states at the Fermi level are averaged over about 0.1 eV.", "A label such as F1 counts that element's sites, in the structure's order.", "The formation energy is relative to bcc Cs, Ni's fitted energy, fcc Rh and F₂'s fitted energy.", "Our list of phases has no other structure of this formula, so none was compared.", "r²SCAN+U can choose the wrong magnetic order, or give one to a crystal that really has none."], "caution": "Some of these results are doubtful; see the notes after them.", "values": {"formation_energy_eV_per_atom": -2.369, "energy_above_hull_meV_per_atom": 29, "band_gap_eV": 0.0, "states_at_fermi_level_per_eV_per_atom": 0.47, "unenhanced_sommerfeld_coefficient_mJ_per_K2_per_mol_of_atoms": 1.1, "density_g_per_cm3": 4.67, "volume_Å3_per_atom": 15.27, "magnetic_order": "ferromagnetic", "kind_of_order_is_decided_in_this_method": true, "net_moment_μB_per_formula_unit": 5.0, "dimensions_of_bonding": 3, "is_polar": false, "nearest_neighbours_Å": {"Ni–F": 1.94, "Rh–F": 1.95, "Cs–F": 3.09}, "neighbours": {"Cs": "15 F at 3.09 to 3.65 Å [3 more F at 3.92 Å]", "Ni": "6 F (4 at 1.94 and 2 at 2.04 Å) [NiF₆ octahedron, angles 87 to 93°]", "Rh": "6 F at 1.95 Å [RhF₆ octahedron, angles 86 to 94°]", "F1": "2 Ni at 1.94 Å (138° apart) and 2 Cs at 3.09 and 3.57 Å", "F2": "1 Rh at 1.95 Å, 1 Ni at 2.04 Å (Rh–F–Ni 135°) and 3 Cs (1 at 3.20 and 2 at 3.65 Å)"}, "shortest_distances_of_other_pairs_Å": {"Ni–Ni": 3.62, "Ni–Rh": 3.68}, "lowest_mixture_of_other_formulas": [{"formula": "NiF2", "space_group": "P4_2/mnm", "share_of_atoms": 0.5, "formation_energy_eV_per_atom": -2.309, "structure_is_from": "the Materials Project"}, {"formula": "Cs2RhF6", "space_group": "P-3m1", "share_of_atoms": 0.5, "formation_energy_eV_per_atom": -2.488, "structure_is_from": "the Materials Project"}], "energy_above_that_mixture_meV_per_atom": 29}, "structure": {"cell": {"a": 7.232, "c": 18.208}, "sites": [["Cs", "6c", 0, 0, 0.3837], ["Ni", "9d", 0.5, 0, 0.5], ["Rh", "3a", 0, 0, 0], ["F", "18h", 0.1295, 0.8705, 0.1878], ["F", "18h", 0.1313, 0.8687, 0.9425]], "relaxed_in": "r²SCAN+U (U = 2.4 eV on Ni)", "before_relaxation": {"source": "a calculated one from the Alexandria database", "space_group": "R-3m", "cell": {"a": 7.34, "c": 18.561}, "sites": [["Cs", "6c", 0, 0, 0.3861], ["Ni", "9d", 0.5, 0, 0.5], ["Rh", "3a", 0, 0, 0], ["F", "18h", 0.1304, 0.8696, 0.1886], ["F", "18h", 0.1305, 0.8695, 0.9432]]}}, "notes_on_the_results": {"notes": ["Through its 6 F, Ni shares corners with 4 Ni (Ni–F–Ni 138°) and 2 Rh. Through its 6 F, Rh shares corners with 6 Ni. That count leaves out Cs.", "Occupations of the d shells' natural orbitals, out of 1 for each spin, with U = 2.4 eV on Ni: Ni, majority 1.00 × 3, 0.99, 0.92 and minority 1.00 × 3, 0.13, 0.10.", "The electrons with a U may settle in several states, and this is the lowest that a search found in this cell.", "Its Fermi level lies about 0.4 eV below a gap of about 2.1 eV, with 1 hole between them for every 18 atoms.", "The crystal comes out as a metal with its U, which suits insulators: a U favours moments, and an order of charges or orbitals that would open a gap can be missed."]}, "run_times": {"relaxation_and_ground_state": ["The learned potential PET-OMat, first guess at the structure, which DFT may not use (18 atoms): 7 s on 4 vCPUs (AMD EPYC).", "r²SCAN+U single point, 3 runs (18 atoms, spin-polarised): from 77 s to 1.8 min (both of those: 50 k-points) on 4 vCPUs (Intel Xeon), summing to 4.6 min.", "r²SCAN+U single point, 5 runs (spin-polarised): from 20 s (18 atoms, 128 k-points, light settings) to 5.8 min (36 atoms, 200 k-points) on 16 vCPUs (Intel Xeon), summing to 8.8 min.", "r²SCAN+U search for the lowest filling of the orbitals, 2 runs (18 atoms, 2×2×2 k-mesh, spin-polarised, light settings): 36 s to 11 min each on 4 vCPUs (Intel Xeon).", "r²SCAN+U relaxation (18 atoms, 5×5×5 k-mesh, spin-polarised, 9 steps): 3.9 min on 16 vCPUs (Intel Xeon).", "r²SCAN+U single point, 4 runs (18 atoms, light settings): from 17 s (100 k-points) to 32 s (100 k-points, spin-polarised) on 4 vCPUs (Intel Xeon), summing to 89 s.", "r²SCAN+U single point, 8 runs (spin-polarised): from 12 s (18 atoms, 100 k-points, light settings) to 66 s (36 atoms, 64 k-points, light settings) on 16 vCPUs (Intel Xeon), summing to 5.2 min.", "r²SCAN+U relaxation (18 atoms, 5×5×5 k-mesh, spin-polarised, 5 steps): 42 s on 16 vCPUs (Intel Xeon).", "r²SCAN+U single point with band energies, 2 runs (18 atoms, 400 k-points, spin-polarised): 21 s (bands at 20 k-points) and 50 s (bands at 101 k-points) on 16 vCPUs (Intel Xeon).", "Together these used 6.5 vCPU-hours."]}}